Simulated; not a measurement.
{"formula": "Sn3W(PO4)6", "space_group": "R3", "property": "lattice thermal conductivity", "of": {"temperature_K": 600}, "method": {"name": "the phonons' Boltzmann equation with three-phonon, four-phonon and isotope scattering, and wave-like tunnelling between branches, on forces from r²SCAN", "program": "The DFT code, phono3py 4.13 and FourPhonon 1.3, with our own scripts for the force constants", "known_error": "In our tests near 300 K, some in PBEsol, crystals that were too anharmonic for this method or had imaginary modes came out at 0.3 to 4 times the measured value."}, "notes": ["The crystal is taken as perfectly ordered, and any mixing of its elements on one kind of site, as in a solid solution, would usually lower the conductivity, and greatly if their masses differ widely.", "An element's sites are numbered in the order in which the structure lists them.", "Wavevectors q are in the reciprocal axes of the conventional cell.", "The values leave out spin–orbit coupling.", "The remaining notes are on the crystal's structure and ground state.", "In a wide-gap oxide of Ti, V, Nb, Ta, Mo or W, the gap in r²SCAN is typically 0 to 15% below the measured edge of absorption, by our tests.", "With spin–orbit coupling a gap in r²SCAN is usually too narrow, so it needn't be nearer the real one than the gap without."], "caution": "Some of these results are doubtful; see the notes after them.", "values": {"conductivity_W_per_m_K": null}, "structure": {"cell": {"a": 8.501, "c": 22.453}, "sites": [["Sn", "3a", 0, 0, 0], ["Sn", "3a", 0, 0, 0.2137], ["Sn", "3a", 0, 0, 0.5053], ["W", "3a", 0, 0, 0.7154], ["P", "9b", -0.0002, 0.2867, 0.6071], ["P", "9b", -0.0037, 0.7163, 0.109], ["O", "9b", -0.0048, 0.8177, 0.7645], ["O", "9b", 0.0059, 0.8085, 0.0507], ["O", "9b", 0.0722, 0.2209, 0.5569], ["O", "9b", 0.0875, 0.2263, 0.2647], ["O", "9b", 0.1878, 0.7441, 0.8271], ["O", "9b", 0.1775, 0.729, 0.1206], ["O", "9b", 0.128, 0.4875, 0.6158], ["O", "9b", 0.1526, 0.4826, 0.3321]], "relaxed_in": "r²SCAN", "starting_structure": "a calculated one from the Materials Project"}, "ground_state": {"method": "r²SCAN", "program": "dft", "energy_above_hull_meV_per_atom": 5, "magnetic_order": "none"}, "notes_on_the_results": {"notes": ["The conductivity isn't settled, since the calculation gives its phonons a mean width of 10.8% of their frequencies, which is too wide for the method, whose limit is 8%. That width may be the method's error, since the crystal has stiff bonds, with phonons up to 1285 cm⁻¹, and where such bonds swing, as in a molecular ion, this method can overstate four-phonon scattering. Without four-phonon scattering, whose calculated rates are unsure once they are so high, the mean width would be 4.3%. The fitted force constants give no imaginary phonon.", "The solution itself came to 0.97 W/(m K), as a mean over directions. That and the figures below may be far off, and count as no values. In our tests, crystals that were too anharmonic mostly came out at 0.4 to 0.9 times their measured conductivities, but CuI at 4 times. The force constants were fitted to the forces in 92 randomly displaced supercells, with Born charges found by perturbation theory with r²SCAN.", "By direction, the solution came to 0.97 W/(m K) in the plane of a and b, and 0.95 along c.", "The heat capacity is 2.57 MJ/(m³ K). In displacements as large as classical thermal motion's, the cubic forces are 18% of the harmonic ones. The strongest bonds set that figure, which says little of a loosely held atom. Over all the modes, most of which carry little heat, the phonons' widths are on average 10.8% of their frequencies, and would be 4.3% without four-phonon scattering. Four-phonon collisions make 50% of the scattering of those that carry the heat.", "Half of the heat is carried by phonons below 95 cm⁻¹, and nine tenths below 370, in a spectrum that reaches 1285 and whose widest gap runs from 656 to 873. Half is carried by free paths of over 0.70 nm, in modes that hold 2.2% of the heat capacity. Half is carried by phonons that are faster than 1.6 km/s, and half by those that live longer than 0.43 ps. These medians follow whichever modes still carry the heat, so more scattering can raise them.", "By frequency, in steps of 100 cm⁻¹ from zero, the shares of the heat are 52, 24, 7, 9, 1 and 2%, with 5% above 600. By branch, counted from the lowest at each wavevector, the first 6 carry 12, 21, 8, 2, 5 and 2%, and the other 96 together 52%.", "These are the 8 modes with the largest shares of the heat on this mesh of 225 wavevectors, each with its number of equivalent wavevectors, its frequency, speed and lifetime, and their joint share: branch 2 at q = (0, 1/5, 1/3), ×6, 34 cm⁻¹, 2.9 km/s, 3.3 ps, 6.3%; branch 2 at q = (1/5, 0, 0), ×6, 33 cm⁻¹, 3.6 km/s, 1.6 ps, 5.7%; branch 1 at q = (0, 0, 1/3), ×2, 17 cm⁻¹, 3.5 km/s, 4.7 ps, 2.7%; branch 2 at q = (1/5, 0, 1/3), ×6, 38 cm⁻¹, 3.4 km/s, 1.0 ps, 2.6%; branch 3 at q = (1/5, 0, 1/3), ×6, 51 cm⁻¹, 3.8 km/s, 0.73 ps, 2.4%; branch 1 at q = (1/5, 0, 1/3), ×6, 30 cm⁻¹, 2.8 km/s, 1.3 ps, 2.3%; branch 3 at q = (1/5, 0, 0), ×6, 48 cm⁻¹, 4.8 km/s, 0.32 ps, 2.1%; branch 5 at q = (1/5, 1/5, 0), ×6, 81 cm⁻¹, 3.3 km/s, 1.0 ps, 2.0%. The modes nearest Γ also stand for the longer waves that the mesh misses, so their shares, and those of the lowest frequencies, depend on the mesh. The four-phonon rates are sampled at random, so the lifetime and share of a mode that is scattered mostly that way can be far off.", "It would be 38% higher without four-phonon scattering, the same with one isotope of each element, and the same by relaxation times, which treat every collision as resisting the flow. Tunnelling between modes gives 82% of it, or 0.79 W/(m K), which is left out of the shares of the heat above. In grains of 100 nm, whose walls scatter every phonon, it is 0.96 W/(m K), or 99% as much. That includes 0.79 W/(m K) of tunnelling, which was calculated again with the walls' scattering added to the modes' widths. Of the heat in those grains, tunnelling aside, half is carried below 99 cm⁻¹ and nine tenths below 372, and the lowest three branches carry 39%. Tunnelling isn't calculated again for the mean values without four-phonon scattering and with one isotope of each element, but is held at 0.79 W/(m K).", "By the fitted force constants, the lowest optical mode at Γ is 63 cm⁻¹, with 86% of its kinetic energy on O (24% on O5 and 17% on O2); and the lowest mode of the waves that double the cell, at q = (1/2, 0, 1/2), is 44 cm⁻¹, with 58% of its kinetic energy on O (14% on O2), 23% on Sn (12% on Sn3) and 13% on P. A mode can be low because its atoms are heavy, so these shares needn't show which atom is held most loosely.", "At 600 K its phonons are strongly damped. Heat then also shifts their frequencies, which is left out, and can change the value by a third or more. The widths and the four-phonon share may be too high, and the conductivity too low, since the crystal has stiff bonds, with phonons up to 1285 cm⁻¹, and where such bonds swing, as in a molecular ion, this method can overstate four-phonon scattering.", "A separate calculation of its harmonic spectrum, by frozen waves, found no imaginary mode at its own wavevectors.", "The remaining notes are on the crystal's structure and ground state.", "The crystal's relaxation moved far from the starting structure."]}, "run_times": {"this_property": ["Drawing of randomly displaced supercells: 6 s on 4 vCPUs (AMD EPYC).", "r²SCAN single point, 96 runs: from 4 s (102 atoms, 2 k-points) to 86 s (136 atoms, 2×2×2 k-mesh) on 16 vCPUs, summing to 27 min.", "r²SCAN DFPT permittivity and Born charges with their ground state (34 atoms, 25 k-points, further k-points of its own for the field's response): 13 s on 16 vCPUs (AMD EPYC).", "phono3py and FourPhonon, phonon Boltzmann transport with three-phonon scattering and randomly sampled four-phonon processes, after a fit of force constants to given forces (34 atoms, 225 three-phonon q-points): 15 min on 16 vCPUs (AMD EPYC).", "Together these used 11 vCPU-hours."]}}